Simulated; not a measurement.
{"formula": "KYZnCl6", "space_group": "P-31c", "property": "refractive index and optical absorption", "method": {"name": "r²SCAN+rVV10 by independent particles, moved to HSE06's gap, without excitons, local fields, phonons or spin–orbit coupling", "program": "dft", "known_error": "In our tests on 54 crystals with direct gaps over 1.2 eV, it missed the refractive index measured below the gap by 3% on average, while Abbe numbers were about a quarter too high, and absorption near the edge was often only half the measured."}, "notes": ["The onsets rest on HSE06's gap, which is too narrow in such halides, and leave out excitons, which lower a real edge and so take back part of that error. In our tests on five, that gap lay from 1.5 eV under the measured edge of absorption to 0.3 above it.", "The remaining notes are on the crystal's structure and ground state.", "The gap of a halide in r²SCAN+rVV10 is typically 25 to 35% too narrow, by our tests."], "values": {"refractive_index_at_long_wavelengths": 1.7, "electronic_permittivity": 2.87, "refractive_index_at_589_nm": 1.72, "refractive_index_at_589_nm_by_polarisation": {"across c": 1.73, "along c": 1.7}, "birefringence_at_long_wavelengths": 0.025, "birefringence_at_589_nm": 0.028, "abbe_number": 42, "onset_of_direct_absorption_at_1_per_μm_eV": 6.02, "onset_above_band_gap_eV": 0.03, "onset_of_direct_absorption_at_10_per_μm_eV": 6.34, "direct_absorption_at_589_nm_per_μm": 0, "efficiency_of_an_ideal_solar_cell_0.5_μm_thick_by_direct_absorption_percent": 0.0}, "structure": {"cell": {"a": 6.63, "c": 13.246}, "sites": [["K", "2b", 0, 0, 0], ["Y", "2c", "1/3", "2/3", 0.25], ["Zn", "2d", "2/3", "1/3", 0.25], ["Cl", "12i", 0.0195, 0.3793, 0.6405]], "relaxed_in": "r²SCAN+rVV10", "starting_structure": "a calculated one from the Alexandria database"}, "ground_state": {"method": "r²SCAN+rVV10", "program": "dft", "energy_above_hull_meV_per_atom": 38, "magnetic_order": "none"}, "notes_on_the_results": {"notes": ["Every transition is moved up by 0.97 eV, which makes the least direct gap 5.99 eV, as in HSE06. That is also its band gap.", "The transition across r²SCAN+rVV10's least direct gap, at Γ, is weak: its Kane energy 2|p|²/m is 0.46 eV, as a mean over polarisations (0.69 across c and 0.00 along c). That is summed over the 4 transitions within about 0.03 eV of the lowest. The first transition at that point whose mean Kane energy is 1 eV or more lies 0.34 eV higher.", "Some polarisation reaches 1 per μm at 6.01 eV, and at 6.24 eV all of them do, a spread of 0.23 eV. By axis, it is first reached at 6.01 eV across c and 6.24 eV along c.", "Up to 13 eV, the mean ε₂, smoothed by 0.1 eV, has peaks of 2.1 at 7.3 eV, 2.9 at 8.5 eV and 5.4 at 9.6 eV."]}, "run_times": {"this_property": ["HSE06 single point with band energies (18 atoms, 12 k-points, bands at 3 k-points): 24 s on 16 vCPUs (Intel Xeon).", "r²SCAN+rVV10 single point with independent-particle optics (18 atoms, 48 k-points, 174 bands, k·p interpolation between the k-points): 1.8 min on 4 vCPUs (Intel Xeon).", "r²SCAN+rVV10 single point with independent-particle optics (18 atoms, 48 k-points, 1 k-point for the optics, 60 empty bands): 75 s on 4 vCPUs (Intel Xeon).", "Together these used 18 vCPU-minutes."]}}